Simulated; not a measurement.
{"formula": "Li4YTaO6", "space_group": "C2", "property": "effective masses", "method": {"name": "r²SCAN without spin–orbit coupling or phonons, as the bare bands' conductivity masses, averaged over each edge's carriers at 300 K", "program": "The DFT code and BoltzTraP2 26.3.1", "known_error": "In our tests against HSE06 with spin–orbit coupling, r²SCAN's mean masses were 8% off for the electrons of 12 semiconductors and 13% off for the holes of nine, which were mostly too light."}, "notes": ["A carrier's mass is the harmonic mean over directions.", "The distance to the next band is the least at one k-point, among the states within 0.1 eV of the edge.", "Spin–orbit coupling on its heavy atoms can change the masses markedly.", "Coordinates of k are in the reciprocal axes of the conventional cell.", "The remaining notes are on the crystal's structure and ground state.", "In a wide-gap oxide of Ti, V, Nb, Ta, Mo or W, the gap in r²SCAN is typically 0 to 15% below the measured edge of absorption, by our tests."], "structure": {"cell": {"a": 5.411, "b": 9.578, "c": 5.167, "beta": 108.48}, "sites": [["Li", "2a", 0, 0, 0], ["Li", "2a", 0, 0.3147, 0], ["Li", "2a", 0, 0.6081, 0], ["Li", "2b", 0, 0.1373, 0.5], ["Y", "2b", 0, 0.803, 0.5], ["Ta", "2b", 0, 0.4709, 0.5], ["O", "4c", 0.2194, 0.3248, 0.7332], ["O", "4c", 0.233, 0.4722, 0.2683], ["O", "4c", 0.2216, 0.6226, 0.7352]], "relaxed_in": "r²SCAN", "starting_structure": "a calculated one from the Open Quantum Materials Database"}, "values": {"electron_mass_mₑ": 1.5, "electron_masses_by_direction_mₑ": {"at 6° from [101]": 1.2, "along b": 1.3, "at 9° from [10−1]": 2.1}, "electron_density_of_states_mass_mₑ": 1.9, "effective_density_of_conduction_states_at_300_K_per_cm3": 6.5e+19, "conduction_bottom_at": "zone-boundary point k = (0, 1, 0)", "distance_to_the_next_conduction_band_eV": 0.36, "hole_mass_mₑ": 2.9, "hole_masses_by_direction_mₑ": {"at 9° from c": 1.4, "at 9° from the normal to the bc plane": 5.2, "along b": 7.0}, "hole_density_of_states_mass_mₑ": 6.6, "effective_density_of_valence_states_at_300_K_per_cm3": 4.3e+20, "valence_top_at": "near k = (0.25, 0, −0.04)", "distance_to_the_next_valence_band_eV": 0.05}, "ground_state": {"method": "r²SCAN", "program": "dft", "energy_above_hull_meV_per_atom": 63, "magnetic_order": "none"}, "run_times": {"this_property": ["r²SCAN single point with band energies, 5 runs (12 atoms, 80 k-points): from 5 s (bands at 150 k-points) to 14 s (bands at 320 k-points) on 16 vCPUs, summing to 41 s.", "r²SCAN single point with band energies (12 atoms, 80 k-points, bands at 1 k-point): 4 s on 4 vCPUs (AMD EPYC).", "BoltzTraP2, band interpolation and Boltzmann transport (12 atoms, 8 bands, 658 irreducible k-points): 22 s on 4 vCPUs (AMD EPYC).", "Together these used 13 vCPU-minutes."]}}